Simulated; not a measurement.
{"material": "amorphous Si₆₈Al₃₂ oxynitride with 49% N", "nominal_atomic_percent": {"Al": 12.91, "N": 29.23, "O": 30.42, "Si": 27.44}, "how_its_cells_were_made": "The learned potential PET-MAD-S 1.6 cooled 6 melts of about 99 atoms (starting temperature 3700 to 4300 K) at 81 to 94 K/ps, with its pressure corrected to DFT's, to 45% of their starting temperature, and then to 300 K in a few ps. VASP, in r²SCAN+rVV10 without spin, then relaxed each glass's atoms and volume at 0 K. Springs kept the hot anions from pairing. So fast a quench leaves more disorder than a real glass has, and the composition may really crystallise or unmix.", "cells": 6, "density": {"method": "The volume that VASP's r²SCAN+rVV10 gave after the learned potential's quench.", "known_error": "It was 4% from the measured density (root mean square) in 45 oxide glasses and dense films.", "g_per_cm3": 2.91}, "thermal_conductivity": {"method": "Calculated by the harmonic theory of Allen and Feldman, in r²SCAN+rVV10 without spin, by our plane-wave PAW DFT code. That relaxed each cell's atoms again at its volume, to 0.003 eV/Å, and found its force constants by perturbation theory, at 500 eV and Γ. They were interpolated to 4×4×4 wavevectors, with the long-ranged forces of the Born charges. A mode's diffusivity sums its couplings to the others by the heat flux, and we gave that sum's delta function a Gaussian's standard deviation of 1.7 meV, which is four spacings of the lower half of the modes. The modes have Bose–Einstein statistics, and the structure is frozen at every temperature. Anharmonicity, the long free paths of sound waves, any electrons' heat and a film's interfaces are left out.", "known_error": "It usually reads low, and it failed its check on films. For about 55 bulk oxide glasses at room temperature, it gave a median 0.8 of the measured value, and 0.65 to 1.1 for eight in ten. About a quarter of those were measured as diffusivities, which we multiplied by our own heat capacities. For 19 oxide and nitride films the median was 0.8 too, but that range was 0.5 to 1.6, and it predicted the changes between one laboratory's films no better than assuming none. In–Zn and In–Ga–Zn oxides read 0.45 to 0.75, and no oxide of Hf or Zr could be checked. Other temperatures are nearly unchecked, and the cold values can be much lower still, as Si₃N₄'s was at 100 K.", "numerical_tests": "In tests on three to fourteen oxide cells each, other k-points, a higher cutoff or HSE06 moved the value at 300 K by under 2%. Twice the atoms moved Al₂O₃'s by 2%, and SiO₂'s by −1 ± 8%. VASP's force constants, with our own sum, agreed within 3% in two cells.", "cautions": ["Some of these results are doubtful; see the notes after them."], "at_300_k_w_per_m_k": 1.24, "its_standard_error_over_the_cells": 0.02, "by_cell_at_300_k_w_per_m_k": {"1": 1.27, "2": 1.24, "3": 1.29, "4": 1.24, "5": 1.27, "6": 1.14}, "thermal_diffusivity_at_300_k_mm2_per_s": 0.588, "by_temperature_w_per_m_k": {"100 K": 0.486, "150 K": 0.761, "200 K": 0.969, "250 K": 1.12, "300 K": 1.24, "400 K": 1.4, "500 K": 1.49, "600 K": 1.55}, "notes_on_the_results": {"cautions": ["In cell 5, the Bragg reflections are near or over our limit for a glass, so there may be some crystalline order.", "In cell 5, some interpolated modes away from Γ are imaginary, and are left out.", "In cells 1, 2, 3 and 5, halving or doubling the Gaussian changes the value at 100 K by 10 to 23%."]}}, "minimum_thermal_conductivity": {"method": "Cahill and Pohl's formula, for comparison, with the speeds of sound from Voigt's averages of VASP's r²SCAN+rVV10 elastic constants. For those a learned potential proposed how the ions follow a strain.", "known_error": "For about 75 oxides and nitrides, the value at 300 K was a median 1.0 times the measured one, and 0.7 to 1.6 for eight in ten. Such cells' Young's moduli average about a fifth under the measured ones, so the speeds are probably a tenth low.", "longitudinal_and_transverse_speeds_km_per_s": [8.28, 4.74], "at_300_k_w_per_m_k": 1.4, "at_high_temperature_w_per_m_k": 1.9}, "thermodynamics": {"method": "Our harmonic sums over the same r²SCAN+rVV10 modes of our DFT code, at constant volume.", "known_error": "They weren't checked against measurements. They leave out anharmonicity, expansion, the glass transition and the configurational entropy.", "heat_capacity_j_per_g_k": {"100 K": 0.2, "150 K": 0.359, "200 K": 0.502, "250 K": 0.624, "300 K": 0.726, "400 K": 0.877, "500 K": 0.976, "600 K": 1.04}, "vibrational_entropy_at_300_k_j_per_k_and_mole_of_atoms": 11.7, "zero_point_energy_mev_per_atom": 104.0}, "vibrations": {"method": "Our sums over the same harmonic r²SCAN+rVV10 modes and Allen–Feldman diffusivities of our DFT code, with the cells pooled. A participation ratio is 1 where all atoms share a mode's energy equally.", "known_error": "They weren't checked against measurements. In four cells of various glasses, VASP's wavenumbers agreed within about 5 cm⁻¹ (root mean square). So small a cell describes the lowest band poorly, and overstates a localised mode's participation ratio.", "columns": ["per cent of the modes", "their mean diffusivity in mm²/s", "per cent of the conductivity at 300 K", "their mean participation ratio at Γ", "per cent of the infrared intensity at Γ, by the Born charges of every cell"], "by_wavenumber_per_cm": {"0 to 100": [1.7, 1.843, 9.0, 0.23, 0.2], "100 to 200": [9.3, 0.825, 21.3, 0.46, 0.9], "200 to 300": [13.1, 0.69, 23.2, 0.46, 2.5], "300 to 400": [13.9, 0.6, 19.2, 0.48, 4.7], "400 to 500": [11.5, 0.493, 11.4, 0.47, 7.7], "500 to 600": [9.0, 0.43, 6.5, 0.42, 7.0], "600 to 700": [8.7, 0.333, 4.0, 0.37, 8.6], "700 to 800": [8.0, 0.234, 2.1, 0.29, 12.7], "800 to 900": [7.2, 0.214, 1.3, 0.2, 20.8], "900 to 1000": [6.8, 0.213, 0.9, 0.18, 15.7], "1000 to 1100": [6.8, 0.241, 0.8, 0.17, 13.0], "1100 to 1200": [3.5, 0.251, 0.3, 0.11, 5.2], "1200 to 1300": [0.6, 0.072, 0.0, 0.03, 1.1]}}, "dielectric_response": {"method": "Perturbation theory in r²SCAN+rVV10 by our DFT code, on a shifted 2×2×2 mesh, with the ions' part from the harmonic modes at Γ. One soft mode can dominate that part in a cell, so these are medians over every cell.", "known_error": "These weren't themselves checked against measurements. In 356 oxide cells both constants were a median 2% above those of a method in VASP, whose static constant erred by about 25% against measured oxides. That one was 1.6 to 1.8 times too high for five of nine films with much La or Zr, and only 0.4 to 0.6 of the four highest measured constants, those of Nb₂O₅, SrTa₂O₆, LaLuO₃ and a bismuth borate.", "electronic_dielectric_constant": 3.29, "static_dielectric_constant": 7.82, "mean_born_charges_e": {"Al": 2.83, "N": -2.24, "O": -1.93, "Si": 3.19}}, "run_times": ["r²SCAN+rVV10 relaxation, perturbation theory with a field and Allen–Feldman sums in our DFT code, 6 runs (97 to 99 atoms): 314 to 389 s each on 16 vCPUs (AMD EPYC)."]}